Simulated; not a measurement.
{"formula": "Pd8In2Ge", "space_group": "Immm", "property": "plasma frequency and Fermi velocity", "method": {"name": "r²SCAN", "program": "The DFT code and BoltzTraP2 26.3.1", "known_error": "In our tests on 28 metals, its plasma frequencies missed the measured ones by 13% in the median and were mostly too high, most of all in the magnets Fe and FeSn, at 1.7 and 2.6 times the measured."}, "notes": ["BoltzTraP2 interpolated the bands from 1331 irreducible k-points. The sums over the Fermi surface are at 300 K, without spin–orbit coupling. The plasma frequency is Drude's, unscreened. All electrons are taken to have one mean free path λ, which isn't calculated. Correlations that make electrons heavier are left out."], "values": {"plasma_frequency_eV": 4.86, "rms_fermi_velocity_1e5_m_per_s": 6.46, "resistivity_times_mean_free_path_1e-16_ohm_m2": 14.6, "lowest_plasma_frequency_eV": 4.11, "highest_plasma_frequency_eV": 5.34, "resistivity_times_mean_free_path_along_best_axis_1e-16_ohm_m2": 12.7, "resistivity_times_mean_free_path_along_worst_axis_1e-16_ohm_m2": 20.3}, "structure": {"cell": {"a": 4.531, "b": 5.813, "c": 13.522}, "sites": [["Pd", "4g", 0, 0.2496, 0], ["Pd", "4i", 0, 0, 0.1806], ["Pd", "8l", 0, 0.2423, 0.3607], ["In", "4j", 0.5, 0, 0.3174], ["Ge", "2b", 0, 0.5, 0.5]], "relaxed_in": "r²SCAN", "starting_structure": "a calculated one from the Alexandria database"}, "ground_state": {"method": "r²SCAN", "program": "dft", "energy_above_hull_meV_per_atom": 58, "magnetic_order": "none"}, "notes_on_the_results": {"notes": ["The plasma frequency is 5.34 eV along c, 5.06 along a and 4.11 along b, with a root mean square of 4.86. On their own k-mesh, these sums have 0.35 states per eV and atom at the Fermi level.", "The resistivity times λ is 12.7 × 10⁻¹⁶ Ω m² along c, 12.8 along a and 20.3 along b, with a harmonic mean of 14.6."]}, "run_times": {"this_property": ["r²SCAN single point with band energies, 8 runs (11 atoms, 240 k-points): from 9 s (bands at 79 k-points) to 36 s (bands at 320 k-points) on 16 vCPUs, summing to 2.5 min.", "BoltzTraP2, band interpolation and Boltzmann transport, 4 runs (11 atoms): from 7 s (5 bands, 79 irreducible k-points) to 22 s (6 bands, 1,331 irreducible k-points) on 4 vCPUs (AMD EPYC), summing to 48 s.", "Together these used 44 vCPU-minutes."]}}